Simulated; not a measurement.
{"formula": "K3VO2(SO4)2", "space_group": "P2_1", "property": "spin–orbit splittings at the band edges", "method": {"name": "r²SCAN with spin–orbit coupling", "program": "dft", "known_error": "In our tests on 11 semiconductors with no atom heavier than tellurium, r²SCAN's split-off energies were typically 5% under the measured ones (in Carrier and Wei, arXiv:cond-mat/0403409), while its gaps are usually too narrow, and its spin splittings have had only one test against measurement (Sakano et al., arXiv:1205.3005)."}, "notes": ["The bands, and so the gap, were made self-consistent with spin–orbit coupling, with no atom moved.", "Coordinates of k are in the reciprocal axes of the conventional cell.", "The remaining notes are on the crystal's structure and ground state.", "In a chromate or an alkali metal's vanadate, the gap in r²SCAN can be too wide, as four were by 15 to 23% in our tests."], "structure": {"cell": {"a": 7.369, "b": 7.23, "c": 10.007, "beta": 104.27}, "sites": [["K", "2a", 0.0128, 0, 0.2333], ["K", "2a", 0.2856, 0.5651, 0.4508], ["K", "2a", 0.4157, 0.2628, 0.0901], ["V", "2a", 0.2497, -0.0112, 0.6462], ["S", "2a", 0.0525, 0.9662, 0.8452], ["S", "2a", 0.4642, 0.2995, 0.7537], ["O", "2a", 0.0572, 0.1334, 0.7586], ["O", "2a", 0.0788, 0.9517, 0.5121], ["O", "2a", 0.1198, 0.0033, 0.9912], ["O", "2a", 0.1294, 0.3751, 0.1923], ["O", "2a", 0.1938, 0.8403, 0.7964], ["O", "2a", 0.3268, 0.2379, 0.6162], ["O", "2a", 0.3611, 0.8499, 0.2794], ["O", "2a", 0.3783, 0.4535, 0.81], ["O", "2a", 0.4224, 0.8598, 0.6267], ["O", "2a", 0.4768, 0.1321, 0.8406]], "relaxed_in": "r²SCAN", "starting_structure": "a calculated one from the Materials Project"}, "values": {"r²SCAN_gap_without_the_coupling_eV": 3.89, "r²SCAN_gap_with_the_coupling_eV": 3.88, "valence_top_at": "zone-boundary point k = (0.5, 0, −0.5)", "conduction_bottom_at": "near k = (0.08, 0, 0)", "valence_spin_splitting_meV": 0, "valence_spin_splitting_coefficient_α_eV_Å": "under 0.05", "conduction_spin_splitting_meV": 3, "conduction_spin_splitting_coefficient_α_eV_Å": "under 0.05"}, "ground_state": {"method": "r²SCAN", "program": "dft", "energy_above_hull_meV_per_atom": 7, "magnetic_order": "none"}, "notes_on_the_results": {"notes": ["Without the coupling, neither edge is a threefold level that lies clear of the other bands, so no split-off energy is given.", "Spins at the valence edge: the band's two branches lie within 1 meV of each other. Near the zone-boundary point k = (0.5, 0, −0.5) they have no splitting that is linear in k, or one with a coefficient under 0.05 eV Å.", "Spins at the conduction edge: the band's two branches lie 3.2 meV apart. The edge lies 0.073 Å⁻¹ from Γ, where time reversal makes them meet, and 1.1 meV lower than the band there. Near Γ they have no splitting that is linear in k, or one with a coefficient under 0.05 eV Å. The fit gives about 0.023, which is too small to be resolved here."]}, "run_times": {"this_property": ["r²SCAN+SOC single point with band energies (32 atoms, 24 k-points, with a search for the band edges over many further k-points): 2.3 min on 16 vCPUs (AMD EPYC)."]}}